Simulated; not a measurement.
{"material": "amorphous Si₄₉Te₅₁", "nominal_atomic_percent": {"Si": 49.0, "Te": 51.0}, "how_its_cells_were_made": "A learned potential (a NEP) cooled 6 melts of about 100 atoms (starting temperature 1200 K) at 0.7 K/ps, under 0.3 GPa, and another, PET-MAD, annealed them. VASP, in r²SCAN+rVV10 without spin, then relaxed each glass's atoms and volume at 0 K. The melts were cooled under a load, which was chosen to bring six trial glasses near their measured densities. So fast a quench leaves more disorder than a real glass has, and the composition may really crystallise or unmix.", "cell": "Number 6 of 6. One cell's values scatter about the glass's.", "atoms_in_the_cell": {"Si": 49, "Te": 51}, "structure": {"method": "A learned potential's quench, last relaxed in r²SCAN+rVV10 by our DFT code.", "cubic_cell_side_angstrom": 14.844, "positions_angstrom": {"Si": [[12.66, 14.44, 3.64], [1.77, 5.21, 6.11], [0.56, 13.61, 0.74], [14.67, 11.5, 3.81], [2.57, 13.63, 14.25], [11.35, 1.6, 7.53], [9.28, 1.85, 2.72], [2.2, 3.73, 11.99], [14.67, 11.47, 1.43], [1.3, 9.67, 1.02], [5.81, 11.53, 7.96], [8.23, 2.92, 5.62], [8.99, 8.9, 12.36], [11.52, 6.85, 11.95], [1.75, 4.84, 9.2], [1.9, 6.06, 2.62], [5.57, 5.59, 4.15], [1.0, 2.01, 0.02], [12.38, 12.07, 3.8], [4.79, 13.03, 14.82], [4.89, 8.42, 1.79], [2.99, 13.39, 8.4], [8.66, 2.65, 9.52], [3.9, 2.17, 12.44], [6.7, 11.98, 12.31], [2.41, 12.58, 12.13], [8.47, 10.6, 5.33], [13.43, 9.65, 10.73], [6.11, 2.94, 0.75], [6.39, 13.39, 6.69], [3.04, 1.06, 14.28], [4.42, 1.39, 1.31], [10.11, 8.0, 10.47], [5.53, 11.75, 10.29], [5.97, 4.95, 1.97], [6.38, 9.21, 0.16], [10.2, 4.4, 9.64], [3.27, 6.08, 4.56], [3.37, 10.47, 12.69], [7.96, 8.97, 3.72], [9.01, 1.63, 7.44], [5.3, 10.95, 13.92], [3.91, 13.44, 10.55], [0.91, 2.08, 2.37], [0.22, 4.3, 2.72], [0.55, 12.29, 10.74], [5.85, 7.91, 3.88], [0.12, 14.72, 2.84], [0.53, 8.0, 2.49]], "Te": [[6.5, 4.62, 6.33], [12.08, 4.0, 7.95], [3.85, 6.24, 0.8], [2.85, 3.4, 7.45], [0.21, 3.31, 10.47], [4.33, 9.52, 10.57], [9.34, 6.88, 3.77], [8.59, 14.0, 7.71], [8.09, 6.27, 1.34], [0.22, 9.19, 4.74], [6.52, 14.26, 13.4], [10.88, 4.45, 12.08], [0.59, 14.09, 8.88], [11.72, 0.1, 9.57], [6.9, 12.32, 4.44], [1.72, 8.75, 13.57], [3.24, 2.53, 3.26], [4.0, 8.29, 5.57], [9.57, 0.95, 11.19], [14.36, 4.89, 5.03], [4.87, 13.98, 2.29], [13.03, 7.48, 1.69], [14.07, 0.32, 14.04], [10.87, 8.28, 13.94], [8.19, 10.31, 1.53], [8.99, 6.5, 8.85], [4.42, 0.12, 6.83], [3.3, 5.74, 10.95], [10.32, 3.51, 4.29], [7.15, 1.32, 4.01], [8.52, 2.38, 0.38], [7.54, 9.73, 7.55], [5.75, 3.73, 13.21], [12.16, 11.1, 1.42], [11.01, 11.0, 5.66], [6.48, 3.75, 9.75], [13.13, 0.64, 5.94], [4.69, 1.06, 10.31], [11.07, 0.35, 1.82], [0.92, 6.8, 7.87], [0.69, 10.11, 9.45], [11.38, 9.78, 9.27], [9.11, 11.39, 12.6], [12.92, 4.69, 1.46], [3.37, 11.21, 7.16], [0.94, 4.39, 14.09], [6.89, 7.64, 13.06], [3.4, 10.46, 2.19], [13.91, 7.26, 11.42], [13.4, 11.74, 12.21], [1.39, 13.35, 4.6]]}}, "density": {"method": "The volume that VASP's r²SCAN+rVV10 gave after the learned potential's quench.", "known_error": "It was about 4% under the measured density in 32 chalcogenide glasses and films.", "g_per_cm3": 4.0}, "thermal_conductivity": {"method": "Calculated by the harmonic theory of Allen and Feldman, in r²SCAN+rVV10 without spin, by our plane-wave PAW DFT code. That relaxed the cell's atoms again at its volume, to 0.003 eV/Å, and found its force constants by perturbation theory, at 300 eV and Γ. They were interpolated to 4×4×4 wavevectors, with the long-ranged forces of the Born charges. A mode's diffusivity sums its couplings to the others by the heat flux, and we gave that sum's delta function a Gaussian's standard deviation of 0.49 meV, which is four spacings of the lower half of the modes. The modes have Bose–Einstein statistics, and the structure is frozen at every temperature. Anharmonicity, the long free paths of sound waves, any electrons' heat and a film's interfaces are left out.", "known_error": "It usually reads low, and it failed its check on changes. For about 35 chalcogenide glasses and films at room temperature, it gave a median of about 0.75 of the measured value, and 0.6 to 1.15 for eight in ten. Most bulk selenides read about 0.7, as did Ge₂Sb₂Te₅, the best-measured film, while one laboratory's films and two Te-rich glasses mostly read high. It followed the changes among bulk Ge–Ga–Se glasses, but among like tellurides it did worse than assuming none. Other temperatures are unchecked, and many such glasses soften or crystallise below 600 K.", "at_300_k_w_per_m_k": 0.136, "along_x_y_and_z_at_300_k_w_per_m_k": [0.119, 0.166, 0.122], "by_temperature_w_per_m_k": {"100 K": 0.112, "150 K": 0.124, "200 K": 0.13, "250 K": 0.134, "300 K": 0.136, "400 K": 0.138, "500 K": 0.139, "600 K": 0.14}}, "dielectric_response": {"method": "Perturbation theory in r²SCAN+rVV10 by our DFT code, on one shifted k-point, with the ions' part from the harmonic modes at Γ. One soft mode can dominate that part in a cell.", "known_error": "These weren't checked against measurements, and defect levels in a quenched cell's gap can inflate them. In 99 chalcogenide cells the electronic constant was a median 6% above that of a method in VASP, and the static one 9%. In this cell, the program warned that the k-points may be too few for this response.", "electronic_dielectric_constant": 8.88, "static_dielectric_constant": 11.0, "mean_born_charges_e": {"Si": 1.02, "Te": -0.98}}, "run_times": ["r²SCAN+rVV10 relaxation, perturbation theory with a field and Allen–Feldman sums in our DFT code (100 atoms): 903 s on 16 vCPUs (AMD EPYC)."]}